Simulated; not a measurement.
{"formula": "GeSi", "space_group": "F-43m", "property": "point defect", "of": {"defect": "Cd on Ge's site"}, "method": {"name": "r²SCAN supercell at one k-point, searched from several starting structures in PBEsol, corrected for its size, and set against HSE06's band edges, with the energies of the states that are stable or nearly so from a larger supercell of 128 atoms", "program": "VASP 6.6.1, with our DFT code for the band edges and the permittivity, and pydefect 0.10.1 for the correction", "known_error": "This sort of defect wasn't checked systematically, but donors' levels deeper than 0.1 eV were 0.4 eV from measured ones on average, and anion vacancies' 0.6 eV; formation energies were 0.5 eV off for Schottky and Frenkel pairs, nearly all in halides, and a like calculation of neutral oxygen vacancies was 0.8 eV off; those tests had no larger supercell."}, "notes": ["Each charge's spin was chosen at a k-point that splits degenerate levels, and in PBEsol unless another came close there, so a higher one may be the true one. Only the nearest neighbours are listed, so longer bonds may be left out."], "caution": "Some of these results are doubtful; see the notes after them.", "structure": {"cell": {"a": 5.545}, "sites": [["Ge", "4a", 0, 0, 0], ["Si", "4c", 0.25, 0.25, 0.25]], "relaxed_in": "r²SCAN", "starting_structure": "a calculated one from the Materials Project"}, "values": {"host_band_gap_eV": 1.1, "stable_charges": [0, -1, -2], "transition_levels": [{"charges": "0/-1", "above_valence_band_eV": 0.37, "below_conduction_band_eV": 0.73}, {"charges": "-1/-2", "above_valence_band_eV": 0.85, "below_conduction_band_eV": 0.25}], "formation_energy_with_fermi_level_at_valence_band_top_eV": {"0": 2.42, "-1": 2.79, "-2": 3.63}, "formation_energy_with_fermi_level_in_mid_gap_eV": 2.24, "growth_for_these_energies": {"favours_the_defect": "most", "chemical_potentials_from_elements_at_0_K_eV": {"Cd": 0.0, "Ge": 0.0}, "in_equilibrium_with": ["the phases into which the crystal would decompose, in its place", "elemental Cd", "elemental Ge"]}, "unpaired_electrons": {"0": 2, "-1": 1, "-2": 0}, "capture_of_a_carrier": {"charge_before": 0, "captures": "electron", "zero_phonon_line_eV": 0.73, "relaxation_energy_eV": 0.15, "mean_phonon_energy_meV": 36, "huang_rhys_factor": 4.1, "classical_barrier_to_nonradiative_capture_eV": 0.56, "emission_peak_if_radiative_eV": 0.58, "emission_width_at_300_K_eV": 0.22}}, "ground_state": {"method": "r²SCAN", "program": "our DFT code", "energy_above_hull_meV_per_atom": 13, "magnetic_order": "none"}, "notes_on_the_results": {"notes": ["Charges from +2 to −2 were calculated, in a supercell of 54 atoms whose images lie 11.8 Å apart. There, at one mean-value k-point, away from Γ, VASP relaxed 14 defect structures with PBEsol, and then, with r²SCAN, the best at each charge that the defect held. A relaxation stops, often at its first step in the second functional, once it is predicted to gain under 4 meV more in the first or 8 meV in the second, and that gain is counted. One that runs out of steps may have up to 50 meV left. The size correction (after Kumagai and Oba) uses a static permittivity of 13.0.", "Aligned by the mean electrostatic potential, HSE06's valence-band top lies 0.20 eV below r²SCAN's, and its conduction-band bottom 0.13 eV above r²SCAN's, whose gap is 0.78 eV with the supercell's settings. Unless it is said below, a deep level stays put while those edges move, so its depth changes by that edge's shift.", "With r²SCAN, VASP also relaxed the states that are stable or nearly so in a larger supercell, of 128 atoms whose images lie 15.7 Å apart, and corrected them likewise. That changed their energies by +0.09 eV at +1, +0.02 eV at 0, +0.04 eV at −1 and −0.09 eV at −2. The results include those changes, while the structures, the relaxation that follows a capture and any other state's energy are the first cell's. Counting from the valence-band top, the first cell alone gave (0/−1) at 0.35 eV; (−1/−2) at 0.98 eV. A still larger cell might move (−1/−2) by up to as much again, either way.", "No positive state was found to be stable in the gap (though the crossing (+1/0) lies only 0.17 eV inside the valence band).", "At a charge of −2, it has 4 Si at 2.42 Å, where Ge had 4 Si at 2.40 Å. At a charge of −1, with one unpaired electron and 61% of the atoms' spin on two Si, one Cd and two Ge, it has 4 Si at 2.44 to 2.50 Å, where Ge had 4 Si at 2.40 Å. At a charge of 0, with two unpaired electrons and 49% of the atoms' spin on one Cd and three Si, it has 4 Si at 2.47 to 2.56 Å, where Ge had 4 Si at 2.40 Å.", "These energies put the crystal 13 meV per atom above its competing phases of other formulas, which is within the functional's error, so it is taken as level with them, which narrows the chemical potentials' range or fixes them.", "At a charge of 0 the defect can capture an electron from the conduction-band bottom, which frees 0.73 eV. The atoms then move, by 1.5 amu^½ Å in mass-weighted distance, and give 0.15 eV to phonons, so the emission peaks at 0.58 eV. By the forces that set off that motion, the phonons' mean energy is 36 meV, and so the Huang–Rhys factor is 4.1. That makes the band 0.17 eV wide at half its height in the cold, and 0.22 eV at 300 K. The two states' parabolas cross 0.56 eV up, which is the classical barrier to capture without light. Any error in HSE06's gap passes into these energies. Stiff modes rule the phonons' mean energy, so the Huang–Rhys factor is a lower bound. In our tests in GaN, this method's emission peaks were 0.15 to 0.9 eV too low.", "That near the conduction-band bottom, and at so high a charge, (−1/−2) may not lie in the gap at all, given the error of the correction for the cell's size.", "These further numbers aren't settled. At a charge of −1 the search for a trapped hole found one that is bound by 0.98 eV, but only 15% of it lies on its leading atom.", "These numbers aren't settled, and are only for information. With the Fermi level at the valence-band top, the formation energy came out at 2.78 eV at a charge of +2 and 2.59 eV at +1.", "Another form of this crystal is 5 meV per atom lower, so this one may be unstable to a distortion that this supercell can't hold.", "The functionals r²SCAN, HSE06 and DD-RSH-CAM agree that this defect can turn negative (an acceptor level), and that it is stable at a charge of 0, −1 and −2. A level counts here however deep it is, and needn't dope the crystal. Further charges may be stable in HSE06 and DD-RSH-CAM. Of the levels that can be compared, (0/−1) differs most: r²SCAN, HSE06 and DD-RSH-CAM put it 34%, 38% and 46% of the way up their gaps, and differ by 12% of the gap. These results aren't independent: each hybrid starts from r²SCAN's structures and spins and tries no other charge, and r²SCAN takes HSE06's band edges.", "Across a series of dopants on Ge's site in this crystal, r²SCAN, HSE06 and DD-RSH-CAM mostly agree on the trend of the levels that all three give as values. Among 18 dopants, 131 pairs of those levels have the same charges and lie at least 5% of the gap apart in some functional, and all three put 125 of these pairs in the same order. That leaves out any level that one of them doesn't settle, on which they may agree less. On whether a dopant can turn positive, negative, both or neither anywhere in the gap, they agree for 22 of the 24 whose stable charges all three give.", "The remaining notes are on the crystal's structure and ground state.", "At its size, the gap in r²SCAN is typically 20 to 40% too narrow, by our tests, and can be under half the real one."]}, "run_times": {"this_property": ["Our DFT code, r²SCAN single point (2 atoms, 6×6×6 k-mesh): 2 s on 4 vCPUs (AMD EPYC 9R05).", "Our DFT code, HSE06 single point with band energies (2 atoms, 7×7×7 k-mesh, bands at 3 k-points): 6 s on 16 vCPUs (AMD EPYC).", "Our DFT code, r²SCAN single point with band energies (2 atoms, 432 k-points, bands at 4 k-points): 3 s on 4 vCPUs (Intel Xeon 6975P-C).", "Our DFT code, r²SCAN DFPT Γ-point phonons, permittivity and Born charges with their ground state (2 atoms, 7×7×7 k-mesh, 10×10×10 k-mesh for the density and further k-points of its own for the field's response): 12 s on 4 vCPUs (Intel Xeon 6975P-C).", "pydefect, finite-size charge corrections, 23 runs: 2 to 4 s each on 4 vCPUs (AMD EPYC), summing to 55 s.", "Its runs, timed or not, include those on the perfect crystal, and any on an element, but not those behind its hull of competing phases."]}}